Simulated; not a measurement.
{"formula": "Ta2VC2", "space_group": "C2/m", "property": "relaxed structure and formation energy", "method": {"name": "r²SCAN", "program": "dft", "known_error": "On alloys and other crystals with few anions or none in our tests, it missed measured formation enthalpies by 0.05 eV per atom and volumes by 1.5% on average. Its competing phases and elements may have used any of our builds. Put on one zero, their energies agreed within 0.13 meV per atom in nine of ten, but about one magnetic run in fifty ended in another state."}, "notes": ["A learned potential took the relaxation's first steps, and DFT finished it. No distortion of lower symmetry was looked for, except any that an order of spins or orbitals brings, so the crystal may be unstable against one.", "The values with spin–orbit coupling rest on a further run, with no atom moved. All the others leave it out.", "The hull is built from a list of measured and predicted phases of these elements, in the same method. Most of those were relaxed by a learned potential and then loosely by DFT, which in a few left the potential's cell as it was.", "In our tests the cohesive energies of 22 transition metals missed by 0.4 eV per atom on average, and a compound carries its elements' errors in proportion.", "The states at the Fermi level are averaged over about 0.1 eV.", "A label such as Ta1 counts that element's sites, in the structure's order.", "The formation energy is relative to bcc Ta, bcc V and graphite."], "values": {"formation_energy_eV_per_atom": -0.646, "energy_above_hull_meV_per_atom": 43, "cohesive_energy_eV_per_atom": 7.81, "band_gap_eV": 0.0, "states_at_fermi_level_per_eV_per_atom": 0.39, "unenhanced_sommerfeld_coefficient_mJ_per_K2_per_mol_of_atoms": 0.92, "density_g_per_cm3": 12.05, "volume_Å3_per_atom": 12.04, "magnetic_order": "none", "formation_energy_with_spin_orbit_eV_per_atom": -0.644, "band_gap_with_spin_orbit_eV": 0.0, "states_at_fermi_level_with_spin_orbit_per_eV_per_atom": 0.39, "dimensions_of_bonding": 3, "is_polar": false, "nearest_neighbours_Å": {"V–C": 1.99, "Ta–C": 2.13}, "neighbours": {"Ta1": "4 C (1 at 2.14, 1 at 2.16 and 2 at 2.24 Å), 5 V (2 at 2.95, 1 at 3.03 and 2 at 3.05 Å) and 7 Ta at 2.98 to 3.15 Å", "Ta2": "5 C at 2.13 to 2.24 Å, 4 V (1 at 2.89, 2 at 2.98 and 1 at 3.13 Å) and 8 Ta at 3.09 to 3.16 Å", "V": "3 C (2 at 1.99 and 1 at 2.02 Å), 1 V at 2.66 Å and 9 Ta at 2.89 to 3.13 Å", "C1": "1 V at 2.02 Å and 5 Ta at 2.14 to 2.24 Å", "C2": "2 V at 1.99 Å and 4 Ta (1 at 2.13, 1 at 2.21 and 2 at 2.24 Å)"}, "lowest_mixture_of_other_formulas": [{"formula": "Ta2C", "space_group": "P-3m1", "share_of_atoms": 0.4, "formation_energy_eV_per_atom": -0.698, "structure_is_from": "the Materials Project"}, {"formula": "V6C5", "space_group": "P3_112", "share_of_atoms": 0.367, "formation_energy_eV_per_atom": -0.662, "structure_is_from": "the Materials Project"}, {"formula": "Ta4C3", "space_group": "R-3m", "share_of_atoms": 0.233, "formation_energy_eV_per_atom": -0.715, "structure_is_from": "our own calculations"}], "energy_above_that_mixture_meV_per_atom": 43}, "structure": {"cell": {"a": 9.738, "b": 4.483, "c": 6.009, "beta": 113.35}, "sites": [["Ta", "4i", 0.0163, 0, 0.2637], ["Ta", "4i", 0.3275, 0, 0.9049], ["V", "4i", 0.3515, 0, 0.4006], ["C", "4i", 0.1681, 0, 0.0869], ["C", "4i", 0.4966, 0, 0.7443]], "relaxed_in": "r²SCAN", "before_relaxation": {"source": "a calculated one from the Alexandria database", "space_group": "C2/m", "cell": {"a": 9.776, "b": 4.491, "c": 6.053, "beta": 113.01}, "sites": [["Ta", "4i", 0.0157, 0, 0.2623], ["Ta", "4i", 0.3283, 0, 0.9076], ["V", "4i", 0.3509, 0, 0.4022], ["C", "4i", 0.168, 0, 0.0867], ["C", "4i", 0.4968, 0, 0.7437]]}}, "notes_on_the_results": {"notes": ["Through its 4 C, Ta1 shares edges with 5 Ta, and corners with 4 Ta (Ta–C–Ta 90 to 180°) and 6 V. Through its 5 C, Ta2 shares edges with 7 Ta and 1 V, and corners with 4 Ta (Ta–C–Ta 90 to 180°) and 5 V. Through its 3 C, V shares edges with 1 Ta and 1 V, and corners with 11 Ta.", "Another structure of this formula, one from the Materials Project in space group R-3m, lies 23 meV per atom above the crystal.", "No lower state came from starting with parallel or opposed spins."]}, "run_times": {"relaxation_and_ground_state": ["The learned potential PET-OMat, first guess at the structure, which DFT may not use (10 atoms): 9 s on 4 vCPUs (Intel Xeon).", "r²SCAN single point, 3 runs (10 atoms): from 10 s to 11 s (both of those: 288 k-points, light settings) on 4 vCPUs (AMD EPYC), summing to 32 s.", "r²SCAN single point, 9 runs: from 7 s (10 atoms, 288 k-points, spin-polarised, light settings) to 13 s (20 atoms, 144 k-points, spin-polarised, light settings) on 16 vCPUs (AMD EPYC), summing to 88 s.", "r²SCAN relaxation, 2 runs (10 atoms): 10 s (336 k-points, 5 steps) and 15 s (784 k-points, 4 steps) on 16 vCPUs (AMD EPYC).", "r²SCAN single point with band energies (10 atoms, 420 k-points, bands at 506 k-points): 17 s on 16 vCPUs (AMD EPYC).", "r²SCAN single point with density of states (10 atoms, 240 k-points, 1,920-point k-mesh for the density of states): 8 s on 16 vCPUs (AMD EPYC).", "r²SCAN+SOC single point with density of states (10 atoms, 240 k-points, 1,920-point k-mesh for the density of states): 37 s on 16 vCPUs (AMD EPYC).", "Together these used 49 vCPU-minutes."]}}